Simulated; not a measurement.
{"formula": "RbSeO2F", "space_group": "P2_1/m", "property": "Bader charges", "method": {"name": "r²SCAN, with Bader's analysis of the density", "program": "our DFT code", "known_error": "In our tests on over 100 crystals, our DFT code's and VASP's mean charges of an element differed by 0.01 e in the median, and by about 0.3 e at most, in perchlorates, where our DFT code's match a calculation with all the electrons."}, "notes": ["A Bader charge is not an oxidation state: in a salt it's usually smaller, and in an alloy it also counts how the atoms share the space.", "Our own script averages the atoms' charges, and gives any maximum of the density on a bond between two like atoms of a non-metal or metalloid to those atoms.", "The remaining notes are on the crystal's structure and ground state.", "The gap in r²SCAN is typically 20 to 30% too narrow, by our tests."], "values": {"mean_charges_e": {"Rb": 0.91, "Se": 2.06, "O": -1.13, "F": -0.7}, "mean_basin_volumes_Å3": {"Rb": 26.8, "Se": 16.3, "O": 18.9, "F": 17.2}}, "structure": {"cell": {"a": 4.665, "b": 6.206, "c": 7.306, "beta": 106.83}, "sites": [["Rb", "2e", 0.1691, 0.25, 0.32], ["Se", "2e", 0.4136, 0.25, 0.8508], ["O", "4f", 0.3432, 0.0372, 0.7118], ["F", "2e", 0.8356, 0.25, 0.9041]], "relaxed_in": "r²SCAN", "starting_structure": "a calculated one, made by putting other elements into a structure from the Materials Project or the Crystallography Open Database and relaxing it with the learned potential PET-OMat"}, "ground_state": {"method": "r²SCAN", "program": "our DFT code", "energy_above_hull_meV_per_atom": 0, "magnetic_order": "none"}, "notes_on_the_results": {"notes": ["The basins leave out 3% of the cell, where the density is under 0.001 electrons per bohr³."]}, "run_times": {"this_property": ["Our DFT code, r²SCAN single point with Bader charges (10 atoms, 200 k-points): 21 s on 4 vCPUs (Intel Xeon)."]}}